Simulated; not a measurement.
{"formula": "BaBr3", "space_group": "P2_1/m", "property": "plasma frequency and Fermi velocity", "method": {"name": "r²SCAN+rVV10", "program": "The DFT code and BoltzTraP2 26.3.1", "known_error": "In our tests on 28 metals, its plasma frequencies missed the measured ones by 13% in the median and were mostly too high, most of all in the magnets Fe and FeSn, at 1.7 and 2.6 times the measured."}, "notes": ["BoltzTraP2 interpolated the bands from 590 irreducible k-points. The sums over the Fermi surface are at 300 K, without spin–orbit coupling. The plasma frequency is Drude's, unscreened. All electrons are taken to have one mean free path λ, which isn't calculated. Correlations that make electrons heavier are left out."], "caution": "Some of these results are doubtful; see the notes after them.", "structure": {"cell": {"a": 5.768, "b": 5.365, "c": 8.571, "beta": 99.39}, "sites": [["Ba", "2e", 0.2016, 0.25, 0.2887], ["Br", "2e", 0.0972, 0.25, 0.8715], ["Br", "2e", 0.5905, 0.25, 0.8716], ["Br", "2e", 0.7419, 0.25, 0.4573]], "relaxed_in": "r²SCAN+rVV10", "starting_structure": "a calculated one from the Alexandria database"}, "values": {"plasma_frequency_eV": 3.73, "rms_fermi_velocity_1e5_m_per_s": 12.5, "resistivity_times_mean_free_path_1e-16_ohm_m2": 43.9, "lowest_plasma_frequency_eV": 0.03, "highest_plasma_frequency_eV": 6.46, "resistivity_times_mean_free_path_along_best_axis_1e-16_ohm_m2": 14.6, "resistivity_times_mean_free_path_along_worst_axis_1e-16_ohm_m2": null}, "ground_state": {"method": "r²SCAN+rVV10", "program": "dft", "energy_above_hull_meV_per_atom": 38, "magnetic_order": "none"}, "notes_on_the_results": {"notes": ["The plasma frequency is 6.46 eV along a, 0.23 along b and 0.03 normal to the ab plane, with a root mean square of 3.73. On their own k-mesh, these sums have 0.11 states per eV and atom at the Fermi level.", "The resistivity times λ is 14.6 × 10⁻¹⁶ Ω m² along a, 11000 along b and over 100000 normal to the ab plane, with a harmonic mean of 43.9. A product of over 999 isn't given as a value, since it is only rough, and the k-mesh's noise can make it far too low.", "A plasma frequency under 0.2 eV may be mostly the k-mesh's noise.", "Its free electrons move almost only along one direction. Such a metal often opens a gap by a Peierls distortion, which needs a larger cell or less symmetry than the relaxation allows.", "The remaining notes are on the crystal's structure and ground state.", "The crystal's relaxation moved far from the starting structure.", "The crystal's strongest bonds, judged by their lengths, formed layers before its relaxation, and now form a three-dimensional network.", "An estimate puts this formula's other structure higher. It rests on a stored DFT result in the DFT code's r²SCAN, shifted by a fit to the scale of the DFT code's r²SCAN+rVV10. Only the shift depends on a structure that a learned potential relaxed.", "In our runs, under 1% of the halogen-rich crystals that began from a measured structure were metals without moments. So the real crystal may distort, split its valences or take moments, and have a gap, though HSE06 seldom opened one in such a metal's own structure."]}, "run_times": {"this_property": ["r²SCAN+rVV10 single point with band energies, 5 runs (8 atoms, 168 k-points): from 5 s (bands at 231 k-points) to 25 s (bands at 320 k-points) on 16 vCPUs, summing to 52 s.", "BoltzTraP2, band interpolation and Boltzmann transport, 3 runs (8 atoms, 2 bands): from 2 s (87 irreducible k-points) to 3 s (590 irreducible k-points) on 4 vCPUs (AMD EPYC), summing to 7 s.", "Together these used 14 vCPU-minutes."]}}